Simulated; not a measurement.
{"formula": "NaSrBO3", "space_group": "P2_1/c", "property": "spin–orbit splittings at the band edges", "method": {"name": "r²SCAN with spin–orbit coupling", "program": "dft", "known_error": "In our tests on 11 semiconductors with no atom heavier than tellurium, r²SCAN's split-off energies were typically 5% under the measured ones (in Carrier and Wei, arXiv:cond-mat/0403409), while its gaps are usually too narrow, and its spin splittings have had only one test against measurement (Sakano et al., arXiv:1205.3005)."}, "notes": ["The bands, and so the gap, were made self-consistent with spin–orbit coupling, with no atom moved.", "The crystal has an inversion, which with time reversal keeps every level twofold, so no band's spins are split.", "Coordinates of k are in the reciprocal axes of the conventional cell.", "The remaining notes are on the crystal's structure and ground state.", "The gap in r²SCAN is typically 20 to 30% too narrow, by our tests."], "structure": {"cell": {"a": 5.32, "b": 9.24, "c": 6.033, "beta": 100.67}, "sites": [["Na", "4e", 0.2432, 0.2415, 0.4648], ["Sr", "4e", 0.2537, 0.5858, 0.2832], ["B", "4e", 0.2523, 0.5808, 0.7612], ["O", "4e", 0.0705, 0.645, 0.8647], ["O", "4e", 0.2275, 0.0607, 0.1882], ["O", "4e", 0.4599, 0.6581, 0.7175]], "relaxed_in": "r²SCAN", "starting_structure": "a calculated one from the Materials Project"}, "values": {"r²SCAN_gap_without_the_coupling_eV": 4.6, "r²SCAN_gap_with_the_coupling_eV": 4.6, "valence_top_at": "near k = (0.05, 0.02, −0.38)", "conduction_bottom_at": "Γ", "valence_spin_splitting_meV": 0, "valence_spin_splitting_coefficient_α_eV_Å": 0, "conduction_spin_splitting_meV": 0, "conduction_spin_splitting_coefficient_α_eV_Å": 0}, "ground_state": {"method": "r²SCAN", "program": "dft", "energy_above_hull_meV_per_atom": 0, "magnetic_order": "none"}, "notes_on_the_results": {"notes": ["Without the coupling, neither edge is a threefold level that lies clear of the other bands, so no split-off energy is given."]}, "run_times": {"this_property": ["r²SCAN+SOC single point with band energies (24 atoms, 32 k-points, with a search for the band edges over many further k-points): 25 s on 16 vCPUs (AMD EPYC)."]}}